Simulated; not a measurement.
{"formula": "Cu2Fe2Ge4O13", "space_group": "P2_1/m", "property": "magnetic ordering temperature, exchange couplings and magnons", "method": {"name": "r²SCAN linear response, with a classical Monte Carlo", "program": "The DFT code and UppASD 6.0.2"}, "notes": ["The spins are turned slightly, with all the electrons free to relax, and the energy is mapped on E = −Σ J e·e over pairs of unit vectors, so a positive J favours parallel spins.", "The magnons are from linear spin-wave theory without anisotropy.", "The response leaves out the U with which the crystal was relaxed.", "The Curie–Weiss temperature is much rougher than an ordering temperature, and can have the wrong sign where couplings compete.", "A coupling's neighbours are the number of such pairs that an atom of its first site has, on average.", "The remaining notes are on the crystal's structure and ground state.", "In our tests on ten oxides and oxychlorides of divalent Cu, the gap in r²SCAN with a U missed measured ones by 0.4 eV on average, and was from 1.0 too narrow to 0.4 too wide.", "r²SCAN+U can choose the wrong magnetic order, or give one to a crystal that really has none.", "Where Cu is beyond divalent, the gap and the moments can be false: r²SCAN with a U gave both to LaCuO₃, whose films are paramagnetic metals (Wang et al., arXiv:2504.07369, 2025)."], "structure": {"cell": {"a": 4.879, "b": 8.535, "c": 12.128, "beta": 96.1}, "sites": [["Cu", "4f", 0.0435, 0.0034, 0.1255], ["Fe", "4f", 0.0477, 0.5615, 0.3759], ["Ge", "2e", 0.3938, 0.25, 0.4882], ["Ge", "2e", 0.507, 0.25, 0.7608], ["Ge", "2e", 0.5952, 0.25, 0.0053], ["Ge", "2e", 0.6636, 0.25, 0.2523], ["O", "2e", 0.2064, 0.25, 0.6683], ["O", "2e", 0.3544, 0.25, 0.8876], ["O", "2e", 0.4282, 0.25, 0.3468], ["O", "2e", 0.4345, 0.25, 0.1278], ["O", "2e", 0.7196, 0.25, 0.5648], ["O", "4f", 0.1332, 0.5798, 0.743], ["O", "4f", 0.203, 0.5819, 0.997], ["O", "4f", 0.2083, 0.0746, 0.4967], ["O", "4f", 0.2848, 0.5836, 0.2472]], "relaxed_in": "r²SCAN+U (U = 3 eV on Cu and 2.5 eV on Fe)", "starting_structure": "a measured one from the Crystallography Open Database"}, "values": {"neel_temperature_K": 67, "mean_field_temperature_K": 158, "curie_weiss_temperature_K": -183, "model_keeps_the_order": true, "magnon_bandwidth_meV": 43, "fastest_magnon_speed_km_per_s": 8.0, "slowest_magnon_speed_km_per_s": 3.8, "mean_spins_with_what_they_induce_μB": {"Cu": 0.94, "Fe": 4.93}, "chief_couplings": [{"pair": "Cu–Cu", "distance_Å": 3.03, "neighbours": 1, "spins": "opposed", "J_meV": -16.0}, {"pair": "Cu–Fe", "distance_Å": 3.08, "neighbours": 1, "spins": "opposed", "J_meV": -6.6}, {"pair": "Fe–Fe", "distance_Å": 3.22, "neighbours": 1, "spins": "opposed", "J_meV": -9.0}, {"pair": "Fe–Fe", "distance_Å": 3.27, "neighbours": 1, "spins": "opposed", "J_meV": -25.1}, {"pair": "Fe–Fe", "distance_Å": 5.32, "neighbours": 1, "spins": "opposed", "J_meV": -3.3}, {"pair": "Fe–Fe", "distance_Å": 6.63, "neighbours": 2, "spins": "opposed", "J_meV": -1.8}]}, "measured": ["The measured magnetic order is antiferromagnetic, doubling the 4.87 Å axis, at 1.5 K, by neutron diffraction, on a single crystal (Masuda et al., arXiv:cond-mat/0404468, 2004).", "The measured Néel temperature is 39 K, from susceptibility and heat capacity, on a single crystal (Masuda et al., arXiv:cond-mat/0404468, 2004).", "A real order can be non-collinear, or repeat over a longer distance than any of the few arrangements that are calculated."], "ground_state": {"method": "r²SCAN+U", "program": "dft", "energy_above_hull_meV_per_atom": 27, "magnetic_order": "antiferromagnetic"}, "notes_on_the_results": {"notes": ["In this calculation it is an insulator.", "All of one atom's couplings add up to: Cu +24.8, Fe +46.0 meV. In such a sum each counts as positive where it favours this order. The model fades them out between 7 and 14 Å, and each sum is of the faded ones, though the chief couplings are given whole. In the model, parallel spins lie 38 meV per spin above this order, with the structure held.", "In the model this order is stable against every small turn, so no spiral, canting or other order lies lower.", "The response is on a k-mesh of 24 points, with a smearing of 0.05 eV.", "With the same couplings, quantum spins that all had one S would have mean-field and Curie–Weiss temperatures (S + 1)/S times as large as these classical ones. But the model's moments differ in size, and if the real spins do too, no such factor holds.", "For Cr, Mn, Fe and Ni, r²SCAN's couplings are usually too strong (judging by Alaei et al., arXiv:2504.15764). Classical spins order too low, which partly hides that in the temperature.", "On Cu, r²SCAN's magnons are probably too high, as Sr₂CuO₂Cl₂'s are by nearly half."]}, "run_times": {"this_property": ["r²SCAN single point (84 atoms, 18 k-points, spin-polarised, light settings): 98 s on 16 vCPUs (AMD EPYC).", "r²SCAN single point with exchange couplings (84 atoms, 24 k-points, spin-polarised): 8.7 min on 60 vCPUs (Intel Xeon).", "UppASD, classical Heisenberg Monte Carlo temperature scan with the model's ground state and spin waves (16 spins and 1,468 couplings per cell, supercells of some thousands of spins): 2.1 min on 2 vCPUs (Intel Xeon).", "Together these used 9.2 vCPU-hours."]}}